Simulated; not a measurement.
{"formula": "SnP2S6", "space_group": "R3", "property": "an insulator's quasiparticle gap, as photoemission measures it", "method": {"name": "G₀W₀, starting from the crystal as relaxed in r²SCAN+rVV10", "program": "dft", "settings": {"start": "PBE"}, "as_run": ["G₀W₀ from PBE, by the DFT code, on the structure that r²SCAN+rVV10 relaxed in the DFT code, with the screening's full dependence on frequency and without spin–orbit coupling or phonons."], "by_quantity": ["band gap, least direct gap: G₀W₀ from PBE"], "in_general": "One step of many-body perturbation theory corrects a starting functional's band edges for screened exchange and correlation. Excitons, phonons and spin–orbit coupling, which usually lower absorption edges, are left out. Started from r²SCAN it averaged 0.1 eV above 24 simple solids' measured gaps, and started from HSE06 0.3, scattering by 0.2. From r²SCAN, shallow filled d levels left gaps too narrow, by 1.4 eV in CuCl and 0.5 in ZnO, probably partly because our basis is incomplete. The DFT code calculates the quasiparticle levels. Our own scripts extrapolate them in plane waves and k-points, interpolate the corrections onto the crystal's denser bands, and for heavy atoms may estimate spin–orbit coupling from its effect in r²SCAN.", "caveats": ["One step of GW depends on its start. From PBE it usually leaves gaps too narrow, most with shallow filled d levels, or where it more than doubles PBE's gap."]}, "notes": ["G₀W₀ from PBE, by the DFT code, on the structure that r²SCAN+rVV10 relaxed in the DFT code, with the screening's full dependence on frequency and without spin–orbit coupling or phonons."], "caution": "Some of these results are doubtful; see the notes after them.", "structure": {"cell": {"a": 6.017, "c": 19.484}, "sites": [["Sn", "3a", 0, 0, 0], ["P", "3a", 0, 0, 0.2757], ["P", "3a", 0, 0, 0.3896], ["S", "9b", 0.0122, 0.3393, 0.0845], ["S", "9b", 0.0132, 0.676, 0.9148]], "relaxed_in": "r²SCAN+rVV10", "starting_structure": "a calculated one from the Materials Project"}, "values": {"band_gap_by_G₀W₀_from_PBE_in_eV": 2.23, "least_direct_gap_by_G₀W₀_from_PBE_in_eV": 2.47, "excess_of_the_least_direct_gap_over_the_band_gap_by_G₀W₀_from_PBE_in_eV": 0.25}, "notes_on_the_results": {"notes": ["Band gap by G₀W₀: 2.23 eV, indirect, from a point near k = (0.68, −0.34, 0.05) to Γ. The least direct gap is 2.47 eV, at a point near k = (0.66, −0.35, 0.01). Here k is in the reciprocal axes of the conventional cell.", "In PBE, G₀W₀'s two edge states lie 1.25 eV apart. With bare exact exchange in place of PBE's exchange and correlation they would lie 7.6 eV apart, so screening takes back 5.4 eV. The quasiparticles' weights Z are 0.73 at the top and 0.77 at the bottom.", "Convergence: 32 k-points, with the screening and the empty bands cut off at 100 eV, give an unconverged 2.22 eV. Extrapolating the mesh, from 16 and 32 points, changes that by +0.01 eV. Extrapolating the basis, by runs with harder PAW files and cutoffs of up to 260 eV on a coarser mesh, and by a remainder that is fitted to higher cutoffs in small cells, changes it by 0.00 eV. An edge lies between the mesh's points, where the correction is interpolated. The numerical error is about ±0.06 eV, mostly from the basis.", "Spin–orbit coupling changes r²SCAN's gap by under 0.02 eV."], "on_the_method": {"caveats": ["An edge lies between the mesh's points, where the correction is interpolated. The numerical error is about ±0.06 eV, mostly from the basis."], "uncertainty_of_the_calculation": {"band gap": "0.06 eV"}}}, "run_times": {"this_calculation": ["G₀W₀@PBE quasiparticle energies with their ground state, 5 runs (9 atoms): from 11 s (4 k-points, 492 bands, 100 eV screening cutoff) to 2.5 min (32 k-points, 492 bands, 100 eV screening cutoff) on 4 vCPUs (AMD EPYC), summing to 4.7 min.", "G₀W₀@PBE quasiparticle energies with their ground state (9 atoms, 4 k-points, 1,972 bands, 260 eV screening cutoff): 2.6 min on 16 vCPUs (Intel Xeon).", "r²SCAN+rVV10 single point with band energies (9 atoms, 4×4×4 k-mesh, bands at 4 k-points): 4 s on 4 vCPUs (Intel Xeon 6975P-C).", "r²SCAN single point, 2 runs (9 atoms): 7 s (4×4×4 k-mesh) and 12 s (200 k-points) on 4 vCPUs (AMD EPYC).", "r²SCAN single point with band energies, 4 runs (9 atoms, 4×4×4 k-mesh): from 7 s (bands at 3 k-points) to 16 s (bands at 64 k-points) on 4 vCPUs, summing to 49 s.", "r²SCAN+SOC single point with band energies (9 atoms, 4×4×4 k-mesh, with a search for the band edges over many further k-points): 12 s on 16 vCPUs (AMD EPYC).", "Together these used 68 vCPU-minutes."]}}